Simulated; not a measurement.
{"material": "amorphous Si₇₃Y₂₇ oxynitride with 34% N", "family": "silicate glasses and oxynitrides", "design": {"base": "Si", "second": "Y", "second_percent": 27, "third": null, "third_percent": 0, "fourth": null, "fourth_percent": 0, "nitrogen": 34}, "nominal_atomic_percent": {"N": 20.89, "O": 40.56, "Si": 28.14, "Y": 10.41}, "method": "One cell of this glass, which learned potentials quenched from the melt and DFT then relaxed. One cell's values scatter about the glass's. Springs kept the hot anions from pairing. So fast a quench leaves more disorder than a real glass has, and the composition may really crystallise or unmix. VASP then calculated the cells in r²SCAN+rVV10 at one k-point, without spin. A cell counts as relaxed if no force is over 0.15 eV/Å. A learned potential proposes how the ions follow a strain or a field, and directions in which it slides are pinned. That can leave one cell's modulus a fifth too high. The moduli are Voigt's averages, an upper bound. Neighbours are counted within 1.32 times the cation's usual distance to its three nearest anions, and their means are over the cations. The mean bond length averages each kind of bond's median. The formation energy is from the elements' crystals and molecules, whose runs had their own cutoff and k-meshes, with no correction. The electrons' responses are plain r²SCAN's. The spectrum is of independent electrons on a finer mesh, with the empty bands raised by HSE06's shift. Tauc's line is fitted where α is 30,000 to 200,000 per cm, and no gap is given where it ends well below the cells' lowest transitions. The index is at 633 nm, from ε∞ in a finite field, with that spectrum's dispersion.", "check_against_measurements": {"summary": "Against measurements on dense films and bulk glasses of oxides and oxynitrides, this method's mean error, and its root-mean-square error in a change, were: density 1% low and 5% (45 cases); Young's modulus 18% low and 21% (29 cases); index 1% high and 3% (34 cases); dielectric constant κ 3% low and 37% (76 cases); Tauc gap 13% low and 23% (31 cases, and 1 with no value). Over amorphous materials of all sorts, they were 1% high and 2% for 50 bond lengths, and 1% high and 13% for 53 coordination numbers. No formation energy or thermal conductivity was compared.", "properties": {"density": {"bar": "met", "least_change_taken_as_resolved": "12%"}, "Young's modulus": {"bar": "missed, with an error in a change of 21% (23% among films), against a bar of 11% and 64% for predicting no change", "least_change_taken_as_resolved": "26%"}, "refractive index": {"bar": "missed, with an error in a change of 4.1% among films, against a bar of 3.5% and 19% for predicting no change", "least_change_taken_as_resolved": "7%"}, "dielectric constant κ": {"bar": "missed, with an error in a change of 37% (45% among films), against a bar of 15% and 90% for predicting no change", "least_change_taken_as_resolved": "45%"}, "Tauc gap": {"bar": "missed, with an error in a change of 23%, against a bar of 9% and 39% for predicting no change", "least_change_taken_as_resolved": "26%"}, "mean bond length": {"bar": "missed, with an error in a change of 2.7% among films, against a bar of 2% and 22% for predicting no change", "least_change_taken_as_resolved": "4%"}, "mean coordination number": {"bar": "missed, with an error in a change of 13% (15% among films), against a bar of 10% and 69% for predicting no change", "least_change_taken_as_resolved": "17%"}}}, "atoms_in_the_cell": {"N": 21, "O": 41, "Si": 28, "Y": 11}, "density_g_per_cm3": 3.615, "youngs_modulus_gpa": 152.316, "mean_coordination": 4.667, "mean_bond_length_angstrom": 1.931, "formation_energy_ev_per_atom": -2.549, "static_dielectric_constant": 9.517, "refractive_index": 1.854, "tauc_gap_ev": 5.06, "bulk_modulus_gpa": 123.544, "shear_modulus_gpa": 58.831, "electronic_dielectric_constant": 3.355, "hse06_gap_between_levels_at_gamma_ev": 4.611, "failures": [], "structure_from_the_learned_potential": {"cubic_cell_side_angstrom": 10.772, "positions_angstrom": {"N": [[10.67, 4.491, 3.551], [2.641, 10.204, 2.799], [9.468, 1.566, 9.66], [2.071, 6.704, 3.402], [2.593, 7.344, 8.08], [1.957, 0.539, 0.05], [4.459, 0.647, 7.001], [2.061, 0.4, 5.217], [5.529, 10.37, 3.149], [8.404, 3.555, 0.643], [4.477, 3.418, 6.287], [10.325, 0.665, 6.542], [0.05, 8.085, 8.554], [2.945, 3.302, 10.544], [4.711, 5.321, 4.016], [7.064, 1.167, 7.946], [1.661, 5.821, 10.351], [3.931, 5.457, 8.877], [2.119, 9.975, 7.585], [8.434, 7.809, 6.968], [0.442, 8.732, 5.894]], "O": [[7.128, 4.605, 5.19], [6.494, 9.575, 6.431], [8.264, 10.597, 2.962], [5.755, 8.032, 10.196], [4.069, 1.558, 4.176], [3.674, 6.015, 6.16], [10.642, 6.611, 1.992], [10.28, 6.187, 5.936], [7.379, 5.987, 0.134], [1.356, 4.745, 7.839], [3.898, 9.392, 5.271], [8.505, 7.963, 9.8], [6.459, 1.201, 5.307], [6.516, 7.27, 5.106], [1.864, 4.562, 1.853], [9.818, 1.612, 1.797], [0.985, 8.903, 1.04], [0.303, 3.303, 0.117], [2.441, 4.144, 4.615], [5.585, 7.304, 7.51], [7.395, 4.131, 8.928], [4.481, 8.002, 3.177], [4.115, 5.997, 1.629], [4.721, 1.222, 0.152], [9.582, 5.408, 9.58], [3.59, 9.185, 0.522], [0.327, 3.153, 5.82], [4.869, 2.836, 8.681], [1.271, 2.111, 3.543], [9.222, 2.001, 4.29], [7.286, 0.184, 10.354], [7.329, 8.438, 1.302], [5.372, 4.055, 0.12], [8.967, 10.029, 8.413], [3.158, 1.964, 2.027], [2.399, 2.146, 7.889], [8.847, 3.044, 6.704], [7.242, 5.905, 3.0], [6.204, 2.459, 2.919], [9.286, 8.058, 4.248], [10.65, 10.574, 3.894]], "Si": [[1.336, 8.498, 7.504], [3.153, 10.485, 6.328], [0.908, 5.591, 2.763], [6.757, 7.984, 6.582], [3.887, 2.25, 7.358], [1.601, 4.237, 0.284], [0.974, 3.477, 4.361], [9.502, 0.777, 3.174], [9.785, 7.678, 5.748], [9.191, 8.459, 8.372], [4.266, 3.991, 9.7], [3.719, 6.547, 3.124], [7.2, 7.565, 10.728], [9.694, 2.423, 0.333], [8.261, 0.538, 9.039], [6.392, 5.753, 4.348], [9.826, 2.082, 5.877], [6.14, 0.378, 6.748], [4.102, 6.629, 7.56], [2.234, 9.97, 1.039], [5.646, 1.208, 3.834], [2.557, 1.072, 3.622], [4.09, 9.538, 3.635], [3.801, 4.596, 5.365], [8.22, 4.773, 10.201], [2.132, 5.769, 8.722], [0.51, 10.515, 5.534], [3.139, 1.663, 0.415]], "Y": [[0.617, 8.452, 3.23], [10.083, 4.751, 7.42], [6.723, 3.322, 6.949], [0.901, 0.848, 8.649], [7.362, 8.713, 3.394], [5.677, 10.046, 0.721], [8.485, 4.017, 3.045], [6.588, 2.319, 10.21], [3.766, 7.157, 10.67], [4.452, 3.758, 2.156], [10.626, 7.178, 10.659]]}}, "structure_relaxed_by_dft": {"cubic_cell_side_angstrom": 10.763, "positions_angstrom": {"N": [[10.655, 4.482, 3.551], [2.638, 10.196, 2.802], [9.472, 1.574, 9.642], [2.067, 6.708, 3.402], [2.593, 7.335, 8.072], [1.956, 0.539, 0.058], [4.46, 0.649, 6.99], [2.061, 0.398, 5.212], [5.518, 10.369, 3.147], [8.404, 3.549, 0.637], [4.467, 3.426, 6.286], [10.304, 0.656, 6.53], [0.056, 8.065, 8.545], [2.953, 3.308, 10.54], [4.705, 5.317, 4.004], [7.065, 1.15, 7.942], [1.653, 5.815, 10.339], [3.925, 5.446, 8.863], [2.131, 9.96, 7.587], [8.424, 7.802, 6.96], [0.44, 8.726, 5.893]], "O": [[7.112, 4.61, 5.208], [6.482, 9.563, 6.397], [8.235, 10.605, 2.959], [5.752, 8.036, 10.189], [4.07, 1.559, 4.18], [3.676, 6.021, 6.139], [10.629, 6.605, 1.996], [10.266, 6.179, 5.919], [7.369, 5.98, 0.138], [1.345, 4.743, 7.818], [3.896, 9.375, 5.267], [8.491, 7.953, 9.784], [6.461, 1.209, 5.299], [6.509, 7.257, 5.096], [1.86, 4.557, 1.858], [9.811, 1.604, 1.791], [0.997, 8.887, 1.037], [0.318, 3.285, 0.118], [2.431, 4.145, 4.604], [5.583, 7.296, 7.51], [7.391, 4.135, 8.915], [4.493, 7.999, 3.165], [4.099, 6.002, 1.614], [4.72, 1.23, 0.175], [9.578, 5.407, 9.582], [3.601, 9.189, 0.535], [0.326, 3.141, 5.823], [4.871, 2.826, 8.675], [1.256, 2.1, 3.546], [9.211, 2.001, 4.289], [7.303, 0.182, 10.359], [7.334, 8.427, 1.312], [5.388, 4.058, 0.114], [8.994, 10.023, 8.413], [3.138, 1.97, 2.039], [2.394, 2.129, 7.902], [8.835, 3.046, 6.709], [7.231, 5.877, 2.986], [6.211, 2.461, 2.91], [9.269, 8.06, 4.24], [10.635, 10.564, 3.885]], "Si": [[1.337, 8.487, 7.494], [3.156, 10.473, 6.323], [0.905, 5.584, 2.774], [6.749, 7.974, 6.571], [3.879, 2.251, 7.35], [1.604, 4.239, 0.286], [0.965, 3.469, 4.36], [9.488, 0.78, 3.17], [9.773, 7.672, 5.737], [9.19, 8.448, 8.364], [4.276, 3.988, 9.689], [3.713, 6.548, 3.117], [7.197, 7.558, 10.726], [9.693, 2.422, 0.33], [8.268, 0.537, 9.029], [6.38, 5.743, 4.338], [9.81, 2.08, 5.88], [6.144, 0.377, 6.738], [4.097, 6.616, 7.55], [2.24, 9.964, 1.049], [5.646, 1.209, 3.828], [2.556, 1.079, 3.614], [4.087, 9.531, 3.631], [3.79, 4.596, 5.353], [8.212, 4.769, 10.195], [2.123, 5.761, 8.71], [0.506, 10.508, 5.522], [3.133, 1.668, 0.423]], "Y": [[0.613, 8.442, 3.228], [10.056, 4.758, 7.424], [6.709, 3.318, 6.943], [0.902, 0.832, 8.657], [7.343, 8.72, 3.402], [5.685, 10.042, 0.72], [8.473, 4.002, 3.034], [6.588, 2.307, 10.204], [3.761, 7.174, 10.646], [4.463, 3.761, 2.14], [10.605, 7.175, 10.666]]}}, "run_times": ["melt and quench on the learned potential PET-MAD-S 1.6 (with VASP's single points, to correct its pressure), 6 runs (96 to 104 atoms): 5,177 to 7,464 s each on 4 vCPUs (AMD EPYC).", "r²SCAN+rVV10 relaxation in VASP, 6 runs (96 to 104 atoms): 205 to 1,024 s each on 16 vCPUs (AMD EPYC, Intel Xeon).", "r²SCAN response to a field in VASP, 4 runs (96 to 101 atoms): 662 to 1,798 s each on 16 vCPUs (AMD EPYC, Intel Xeon).", "r²SCAN+rVV10 force constants in VASP, 4 runs (96 to 101 atoms): 414 to 732 s each on 16 vCPUs (AMD EPYC, Intel Xeon).", "r²SCAN+rVV10 elastic constants in VASP, 6 runs (96 to 104 atoms): 537 to 1,218 s each on 16 vCPUs (AMD EPYC, Intel Xeon).", "HSE06 levels in VASP, 4 runs (96 to 101 atoms): 149 to 223 s each on 16 vCPUs (AMD EPYC, Intel Xeon).", "r²SCAN optical spectrum in VASP, 4 runs (96 to 101 atoms): 440 to 911 s each on 16 vCPUs (AMD EPYC, Intel Xeon)."]}